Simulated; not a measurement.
{"fragment": "Al(N(CH3)2)(Me-amd)", "formula": "AlC6H15N3", "abbreviations": {"Me-amd": "N,N'-dimethylacetamidinate, C4H9N2"}, "face": "RhAl(110)", "about": "Part of a network of reactions for the thermal atomic layer deposition of RhAl on itself. The slab was cut from the crystal at rev-vdW-DF2's lattice (a = 2.990 Å), and is 6.4 Å thick, with its lowest 50% of atoms held and Al and Rh outermost. In rev-vdW-DF2 it had the lowest surface energy of 8 endings of 5 low-index faces that aren't polar, each in its smallest cell, at chemical potentials midway between those of the film's equilibria with its two neighbouring solids. In rev-vdW-DF2's tests of this slab with Cl, CO and an adatom, a finer k-mesh than the energies' moved an energy of adsorption by up to 0.04 eV (2.3%), a wider cell (where the site was the same) by 0.009 eV (0.5%), and more held layers by 0.06 eV (3.7%), where the percentages are of those energies' mean size.", "method": "Plane-wave PAW DFT. rev-vdW-DF2 made the structures and vibrations, from starts that learned potentials proposed, and r²SCAN+rVV10, optB88-vdW and RPBE are single points on those structures. optB88-vdW is close kin to rev-vdW-DF2, so their agreement shows little, and RPBE has no dispersion, so it binds large fragments too weakly. A star marks what is adsorbed. Each fragment is alone in its cell on a clean face, where a film that grows is crowded and rough. Energies are electronic, with no zero-point energy unless they say so. The slab is Al56Rh56, with its lowest 56 atoms held, in a cell of 1.77 nm² by 25 Å, with a dipole correction. Its k-mesh is 2×2 shifted for structures and 2×2 shifted for energies, which are extrapolated from a Gaussian smearing of 0.2 eV. Each energy had a search for lower electronic states. rev-vdW-DF2's also tested for a magnet, and the other methods have spin only where it found one. Free molecules and solids were relaxed in rev-vdW-DF2 too, in cells and meshes of their own, and each method has one cutoff for them and the slab. Atoms count as bonded within 1.22 times the sum of their covalent radii plus 0.1 Å, and hollows of different stacking aren't told apart. Wavenumbers are with the slab held still, so by the reduced mass the stretch of a bond to one of its atoms is too low, by up to about half where that atom is much the lighter.", "search": "The learned potential PET-MAD relaxed 112 starts, which were made by docking it at random sites. It then tried 96 changes to the lowest. Another learned potential relaxed 144 more starts. DFT relaxed 4 of the proposed structures.", "known_errors": ["Against 9 binding energies of H, O and small molecules on Ru, Rh and Ir, derived from measurements, the mean absolute error was 0.33 eV (29% of the mean size) in rev-vdW-DF2, 0.49 (43%) in r²SCAN+rVV10, 0.33 (29%) in optB88-vdW and 0.29 (25%) in RPBE. In rev-vdW-DF2, all of them were too strong. RPBE's error is mostly that of NH₃ and two alkanes, which it binds too weakly or not at all. In rev-vdW-DF2, 7 differences between them of over 0.2 eV (0.61 on average) were 25% off, and 100% had the right sign. So rev-vdW-DF2 missed our pass mark (0.2 eV and 25%, with differences under 50% off and 85% right in sign). Trends between faces are barely tested. No measured case had a halogen, a precursor or a large ligand, or was on Mo or a compound.", "In all 26 whole reactions that were checked against tabulated enthalpies (of metal halides, carbonyls and RuO₄), all four methods put the way from the gaseous precursor to the film too far uphill, by a mean 1.6 to 1.9 eV a molecule (47% to 57% of the mean size). Their spread doesn't show this error, and how it's shared among the steps is unknown.", "A random 75 early fragments were searched again, about three times as hard and from another seed. In rev-vdW-DF2 that found a state over 0.1 eV lower (3% of a mean formation energy) in 6 of them, by at most 0.8 eV. The larger ones among them had had about 50 to 65 starts on PET-MAD, where later ones have 112."], "first_starts_that_became_something_else_on_PET-MAD": {"Al(CH3CNCH3)(N(CH3)2)(CH3N)*": 1}, "formation_energy_eV": {"reaction": "Al(solid) + 6 CH4(g) + 3 NH3(g) → Al(N(CH3)2)(Me-amd)* + 9 H2(g)", "rev-vdW-DF2": 2.54, "r²SCAN+rVV10": 3.16, "optB88-vdW": 2.14, "RPBE": 5.38, "range": "3.24 eV, 98% of their mean size (1.02 eV without RPBE)", "signs": "agree"}, "in_rev-vdW-DF2": {"bonded": "Al to 2 Al and 2 Rh; N to 1 Al", "bonds_to_the_slab_Å": {"Al1–Rh(s)": [2.44, 3.06], "Al1–Al(s)": [2.81, 3.08], "N6–Al(s)": [2.06]}, "own_bonds_Å": {"Al1–N6": 1.94, "C2–N6": 1.48, "N6–C7": 1.48, "Al1–N15": 1.94, "C11–N15": 1.45, "Al1–C16": 2.35, "N15–C16": 1.34, "C16–C17": 1.49, "Al1–N21": 1.94, "C16–N21": 1.34, "N21–C22": 1.45}, "bader_charge_e": 0.46, "bader_charges_e": {"Al1": 2.22, "C2": 0.29, "N6": -1.49, "C7": 0.3, "C11": 0.36, "N15": -1.37, "C16": 0.97, "C17": 0.01, "N21": -1.35, "C22": 0.36}, "work_function_eV": {"clean": 5.02, "with_it": 4.03}, "d_band_centre_of_the_bonded_atoms_when_clean_eV": -1.62, "largest_move_of_a_slab_atom_Å": 0.41, "poses_and_their_eV_above_it_on_the_structures_mesh": [["Al to 2 Al and 2 Rh; N to 1 Al", 0.0], ["Al to 2 Al and 2 Rh; N to 1 Rh", 0.28]], "structure_Å": "Al1 0.00 0.00 2.10; C2 -2.64 0.56 3.12; H3 -2.40 0.38 4.19; H4 -2.87 -0.41 2.66; H5 -3.54 1.19 3.05; N6 -1.49 1.19 2.44; C7 -1.13 2.43 3.15; H8 -0.24 2.90 2.70; H9 -0.90 2.22 4.21; H10 -1.95 3.17 3.10; C11 -0.53 -2.86 3.51; H12 0.08 -3.68 3.07; H13 -0.67 -3.06 4.58; H14 -1.52 -2.91 3.03; N15 0.03 -1.55 3.26; C16 1.19 -1.12 3.79; C17 2.11 -1.96 4.62; H18 2.73 -1.35 5.28; H19 2.78 -2.52 3.94; H20 1.55 -2.70 5.21; N21 1.44 0.13 3.40; C22 2.68 0.82 3.65; H23 2.75 1.17 4.70; H24 3.57 0.20 3.43; H25 2.74 1.70 2.99; Al(s) -1.73 1.41 0.40; Al(s) 0.78 -2.10 -0.02; Rh(s) -1.67 -1.21 -0.16; Rh(s) 0.73 0.48 -0.17"}, "run_times": ["a search for a fragment's poses with the learned potential PET-MAD (137 atoms): 1,154 s on 16 vCPUs (AMD EPYC).", "relaxations with a learned potential, and not DFT (137 atoms): 33 s on one shared H100.", "rev-vdW-DF2 relaxation of a slab, 5 runs (112 to 137 atoms): 67 to 726 s each on 16 vCPUs (AMD EPYC, Intel Xeon).", "rev-vdW-DF2 single point on a slab, with a search for lower electronic states, 3 runs (112 to 137 atoms): 44 to 533 s each on 16 vCPUs (AMD EPYC, Intel Xeon).", "r²SCAN+rVV10 single point on a slab, with a search for lower electronic states, 2 runs (112 to 137 atoms): 207 to 301 s each on 16 vCPUs (AMD EPYC).", "optB88-vdW single point on a slab, with a search for lower electronic states, 2 runs (112 to 137 atoms): 55 to 58 s each on 16 vCPUs (AMD EPYC).", "RPBE single point on a slab, with a search for lower electronic states, 2 runs (112 to 137 atoms): 45 to 79 s each on 16 vCPUs (AMD EPYC, Intel Xeon).", "rev-vdW-DF2 force constants of an adsorbate by finite differences in the DFT code, 5 runs (137 atoms): 698 to 3,421 s each on 16 vCPUs (AMD EPYC, Intel Xeon)."]}